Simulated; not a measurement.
{"formula": "CuNb(PO4)2", "space_group": "P2_1/m", "property": "phonon spectrum", "method": {"name": "harmonic phonons by finite displacements in r²SCAN", "program": "The DFT code for the forces and phonopy 4.13 for the interpolation, with our own scripts for the force constants and sums", "known_error": "In our tests of r²SCAN on insulators without moments, the highest optical frequency at Γ, without any longitudinal shift, was typically 1.3% from the measured one (91 crystals) and the entropy at 298 K 1.2% (62), with nine in ten within about 6 and 4%, but one soft polar mode was 30% too low."}, "notes": ["The force constants are from frozen waves at 8 distinct wavevectors, on a superlattice that is at least 10 Å across.", "The LO–TO splitting is from Born charges and ε∞ found by perturbation theory with r²SCAN.", "The optical frequencies at Γ are without the shift of the longitudinal modes.", "The sums over the modes are given whether or not the crystal survives to each temperature, and leave out anharmonicity and thermal expansion.", "An instability between the calculated wavevectors could be missed, as could a weak one to a uniform strain.", "The Debye temperature is that of a Debye spectrum with the same mean frequency, and can lie far from the usual one, which rests on the sound waves.", "Wavevectors q are in the reciprocal axes of the conventional cell.", "The remaining notes are on the crystal's structure and ground state.", "r²SCAN binds monovalent Cu in oxides too weakly against divalent Cu and the metal, by about 0.1 eV for each Cu atom in our test against measurement. So it makes Cu₂O unstable against CuO and Cu, though the real one is stable.", "r²SCAN puts Cu's and Ag's filled d levels too high, so such a compound's gap is typically 0.8 to 1.5 eV too narrow, and can close."], "caution": "Some of these results are doubtful; see the notes after them.", "values": {"has_imaginary_modes": false, "highest_frequency_cm-1": 1282, "optical_frequencies_at_gamma_cm-1": [52, 80, 89, 90, 97, 111, 120, 123, 129, 130, 158, 165, 172, 184, 186, 198, 220, 228, 237, 247, 272, 281, 283, 297, 300, 307, 307, 313, 344, 351, 352, 354, 362, 383, 385, 425, 437, 468, 491, 498, 515, 542, 555, 566, 584, 588, 589, 592, 593, 616, 629, 638, 639, 900, 908, 910, 911, 918, 935, 941, 942, 965, 970, 1004, 1026, 1144, 1151, 1233, 1264], "highest_longitudinal_frequency_at_gamma_cm-1": 1282, "frequencies_at_zone_boundary_cm-1": {"q = (0, 0, 1/2)": [35, 41, 41, 59, 76, 81, 100, 101, 108, 114, 126, 130, 136, 158, 158, 168, 181, 183, 195, 220, 227, 233, 235, 277, 278, 281, 300, 300, 308, 314, 326, 343, 345, 350, 363, 363, 396, 400, 425, 437, 464, 497, 498, 525, 543, 552, 569, 583, 587, 588, 594, 600, 624, 631, 634, 646, 900, 907, 910, 911, 918, 940, 943, 959, 971, 991, 1004, 1072, 1144, 1154, 1233, 1282], "q = (1/2, 0, 1/2)": [45, 56, 70, 77, 82, 85, 86, 107, 114, 125, 130, 146, 151, 159, 166, 167, 192, 209, 211, 217, 219, 240, 244, 262, 276, 277, 291, 296, 302, 303, 316, 328, 345, 350, 361, 365, 372, 378, 427, 441, 481, 498, 504, 512, 540, 563, 563, 575, 583, 584, 595, 607, 630, 632, 638, 648, 899, 904, 912, 913, 914, 915, 950, 955, 961, 970, 1033, 1055, 1154, 1168, 1236, 1236], "q = (1/2, 0, 0)": [54, 72, 75, 80, 86, 95, 95, 107, 127, 130, 130, 136, 137, 139, 158, 177, 195, 203, 211, 219, 220, 225, 242, 262, 273, 276, 293, 298, 298, 311, 319, 333, 347, 352, 358, 366, 370, 385, 427, 441, 472, 501, 503, 516, 543, 554, 570, 580, 582, 583, 586, 612, 621, 636, 638, 651, 899, 904, 911, 914, 914, 914, 950, 960, 964, 966, 1038, 1048, 1154, 1168, 1236, 1236], "q = (0, 1/2, 0)": [56, 56, 67, 67, 82, 82, 104, 104, 113, 113, 140, 140, 157, 157, 173, 173, 201, 201, 212, 212, 229, 229, 254, 254, 269, 269, 292, 292, 318, 318, 329, 329, 351, 351, 362, 362, 380, 380, 446, 446, 488, 488, 499, 499, 544, 544, 568, 568, 590, 590, 599, 599, 624, 624, 640, 640, 904, 904, 913, 913, 936, 936, 941, 941, 980, 980, 1008, 1008, 1147, 1147, 1239, 1239], "q = (0, 1/2, 1/2)": [61, 61, 75, 75, 95, 95, 99, 99, 106, 106, 145, 145, 158, 158, 171, 171, 192, 192, 215, 215, 224, 224, 248, 248, 262, 262, 304, 304, 320, 320, 334, 334, 350, 350, 358, 358, 381, 381, 445, 445, 486, 486, 501, 501, 543, 543, 566, 566, 588, 588, 600, 600, 624, 624, 640, 640, 904, 904, 913, 913, 937, 937, 943, 943, 980, 980, 1007, 1007, 1147, 1147, 1239, 1239], "q = (1/2, 1/2, 1/2)": [70, 70, 84, 84, 98, 98, 117, 117, 128, 128, 140, 140, 166, 166, 180, 180, 193, 193, 211, 211, 228, 228, 246, 246, 263, 263, 298, 298, 307, 307, 324, 324, 343, 343, 363, 363, 374, 374, 451, 451, 491, 491, 498, 498, 543, 543, 561, 561, 587, 587, 600, 600, 634, 634, 640, 640, 906, 906, 911, 911, 913, 913, 959, 959, 969, 969, 1053, 1053, 1160, 1160, 1235, 1235], "q = (1/2, 1/2, 0)": [76, 76, 92, 92, 101, 101, 116, 116, 135, 135, 140, 140, 156, 156, 179, 179, 197, 197, 212, 212, 227, 227, 243, 243, 258, 258, 284, 284, 312, 312, 332, 332, 344, 344, 361, 361, 381, 381, 448, 448, 490, 490, 501, 501, 543, 543, 561, 561, 587, 587, 597, 597, 634, 634, 640, 640, 905, 905, 912, 912, 914, 914, 959, 959, 970, 970, 1052, 1052, 1160, 1160, 1234, 1234]}, "dispersion_cm-1": {"(ζ, 0, 0)": {"ζ = 0": [0, 0, 0, 52, 80, 89, 90, 97, 111, 120, 125, 129, 130, 158, 165, 172, 184, 186, 198, 219, 228, 237, 247, 272, 281, 286, 300, 305, 307, 307, 313, 344, 352, 353, 354, 362, 383, 397, 425, 437, 468, 492, 498, 523, 542, 555, 566, 584, 588, 589, 592, 593, 626, 629, 639, 648, 900, 908, 910, 911, 918, 935, 942, 962, 970, 983, 1004, 1045, 1144, 1160, 1233, 1265], "ζ = 1/4*": [32, 34, 65, 77, 80, 94, 95, 111, 116, 128, 132, 132, 142, 151, 158, 174, 188, 195, 198, 216, 222, 223, 242, 258, 278, 286, 299, 301, 307, 311, 317, 342, 348, 352, 357, 363, 378, 389, 426, 439, 470, 494, 501, 519, 542, 554, 568, 581, 583, 587, 589, 603, 621, 635, 644, 648, 900, 905, 909, 912, 916, 924, 947, 962, 965, 970, 1026, 1048, 1149, 1164, 1233, 1251], "ζ = 1/2": [54, 72, 75, 80, 86, 95, 95, 107, 127, 130, 130, 136, 137, 139, 158, 177, 195, 203, 211, 219, 220, 225, 242, 262, 273, 276, 293, 298, 298, 311, 319, 333, 347, 352, 358, 366, 370, 385, 427, 441, 472, 501, 503, 516, 543, 554, 570, 580, 582, 583, 586, 612, 621, 636, 638, 651, 899, 904, 911, 914, 914, 914, 950, 960, 964, 966, 1038, 1048, 1154, 1168, 1236, 1236]}, "(0, ζ, 0)": {"ζ = 0": [0, 0, 0, 52, 80, 89, 90, 97, 111, 120, 123, 130, 131, 158, 165, 172, 184, 186, 198, 224, 228, 237, 247, 272, 281, 283, 297, 300, 307, 307, 344, 344, 351, 354, 362, 362, 383, 385, 425, 445, 468, 491, 498, 515, 542, 566, 577, 584, 588, 589, 592, 593, 616, 629, 638, 639, 908, 909, 910, 918, 935, 941, 942, 960, 965, 970, 1004, 1026, 1144, 1151, 1233, 1264], "ζ = 1/4*": [31, 40, 51, 66, 87, 87, 92, 106, 107, 119, 131, 139, 150, 158, 164, 169, 186, 188, 199, 226, 231, 231, 250, 262, 279, 280, 291, 294, 309, 315, 327, 341, 348, 358, 364, 364, 381, 382, 437, 447, 474, 492, 498, 508, 534, 563, 572, 573, 589, 591, 596, 597, 620, 628, 638, 639, 906, 907, 911, 916, 936, 940, 940, 943, 970, 983, 1004, 1017, 1145, 1150, 1234, 1252], "ζ = 1/2": [56, 56, 67, 67, 82, 82, 104, 104, 113, 113, 140, 140, 157, 157, 173, 173, 201, 201, 212, 212, 229, 229, 254, 254, 269, 269, 292, 292, 318, 318, 329, 329, 351, 351, 362, 362, 380, 380, 446, 446, 488, 488, 499, 499, 544, 544, 568, 568, 590, 590, 599, 599, 624, 624, 640, 640, 904, 904, 913, 913, 936, 936, 941, 941, 980, 980, 1008, 1008, 1147, 1147, 1239, 1239]}, "(0, 0, ζ)": {"ζ = 0": [0, 0, 0, 52, 80, 89, 91, 97, 111, 120, 123, 129, 130, 158, 165, 172, 184, 186, 198, 219, 228, 237, 247, 272, 281, 284, 298, 300, 307, 307, 313, 344, 353, 354, 362, 377, 383, 394, 425, 437, 468, 495, 498, 527, 542, 555, 566, 584, 588, 591, 592, 593, 627, 629, 639, 643, 900, 908, 910, 911, 918, 940, 942, 960, 970, 991, 1004, 1072, 1144, 1154, 1233, 1282], "ζ = 1/4*": [22, 24, 37, 57, 72, 88, 91, 99, 113, 119, 126, 127, 134, 156, 166, 168, 183, 184, 196, 220, 228, 231, 245, 273, 281, 284, 296, 300, 308, 314, 319, 345, 347, 352, 363, 369, 393, 396, 425, 437, 466, 496, 498, 526, 542, 554, 568, 584, 587, 589, 593, 597, 625, 630, 636, 645, 900, 907, 910, 911, 918, 940, 943, 960, 971, 991, 1004, 1071, 1144, 1154, 1233, 1282], "ζ = 1/2": [35, 41, 41, 59, 76, 81, 100, 101, 108, 114, 126, 130, 136, 158, 158, 168, 181, 183, 195, 220, 227, 233, 235, 277, 278, 281, 300, 300, 308, 314, 326, 343, 345, 350, 363, 363, 396, 400, 425, 437, 464, 497, 498, 525, 543, 552, 569, 583, 587, 588, 594, 600, 624, 631, 634, 646, 900, 907, 910, 911, 918, 940, 943, 959, 971, 991, 1004, 1072, 1144, 1154, 1233, 1282]}}, "density_of_states": {"bin_width_cm-1": 100, "percent_of_modes": [9, 16, 13, 15, 7, 12, 6, 0, 0, 14, 3, 3, 3]}, "mean_frequency_cm-1": 477, "mean_frequency_by_element_cm-1": {"Cu": 140, "Nb": 263, "P": 621, "O": 510}, "debye_temperature_of_the_mean_frequency_K": 915, "widest_gap_cm-1": 248, "branch_groups": [{"branches": 38, "range_cm-1": [0, 400], "kinetic_energy_percent": {"O": 60, "Cu": 15, "Nb": 14, "P": 11}}, {"branches": 2, "range_cm-1": [425, 451], "kinetic_energy_percent": {"O": 94}}, {"branches": 16, "range_cm-1": [464, 651], "kinetic_energy_percent": {"O": 74, "P": 21}}, {"branches": 12, "range_cm-1": [899, 1073], "kinetic_energy_percent": {"O": 74, "P": 25}}, {"branches": 2, "range_cm-1": [1144, 1168], "kinetic_energy_percent": {"O": 62, "P": 38}}, {"branches": 2, "range_cm-1": [1232, 1282], "kinetic_energy_percent": {"O": 62, "P": 38}}], "zero_point_energy_meV_per_atom": 88.7, "vibrational_free_energy_meV_per_atom": {"50 K": 89, "100 K": 87, "200 K": 79, "298 K": 64, "600 K": -12, "1000 K": -165}, "vibrational_entropy_J_per_K_mol_atoms": {"50 K": 1.4, "100 K": 4.6, "200 K": 11.4, "298 K": 17.2, "600 K": 30.7, "1000 K": 42.3}, "isochoric_heat_capacity_J_per_K_mol_atoms": {"50 K": 2.8, "100 K": 6.9, "200 K": 12.8, "298 K": 16.5, "600 K": 21.7, "1000 K": 23.6}, "isochoric_specific_heat_at_298_K_J_per_g_K": 0.571, "mean_on_site_force_constant_N_per_m": {"Cu": 124, "Nb": 528, "P": 945, "O": 341}, "rms_displacement_along_one_axis_at_298_K_Å": null, "rms_displacement_along_one_axis_at_0_K_Å": null, "rms_displacement_by_axis_at_298_K_Å": null}, "structure": {"cell": {"a": 5.084, "b": 6.066, "c": 9.728, "beta": 91.79}, "sites": [["Cu", "2e", 0.0981, 0.25, 0.215], ["Nb", "2e", 0.4228, 0.25, 0.7249], ["P", "2e", 0.5772, 0.25, 0.4063], ["P", "2e", 0.8458, 0.25, 0.9072], ["O", "2e", 0.1212, 0.25, 0.8439], ["O", "2e", 0.2838, 0.25, 0.3878], ["O", "2e", 0.649, 0.25, 0.563], ["O", "2e", 0.8623, 0.25, 0.0594], ["O", "4f", 0.2909, 0.5432, 0.6572], ["O", "4f", 0.3223, 0.5582, 0.1593]], "relaxed_in": "r²SCAN", "starting_structure": "a calculated one from the Alexandria database"}, "ground_state": {"method": "r²SCAN", "program": "dft", "energy_above_hull_meV_per_atom": 81, "magnetic_order": "none"}, "notes_on_the_results": {"notes": ["No mode is imaginary at the wavevectors that were calculated. Between them the interpolation dips to 14i cm⁻¹ in a few modes, which is probably its own error. Calculated directly at q = (1/8, 0, 1/8), where it gave 14i, the lowest mode is 22 cm⁻¹.", "The zone's boundary is listed only where a wave doubles the cell. The softest mode there has 36% of its kinetic energy on O, 30% on Nb, 18% on Cu and 16% on P, and moves the atoms mostly along a. O moves furthest.", "The displacements are unsettled and may be far off, and the sums at 50 to 200 K are less sure than the rest, since they rest on the longest waves, which the interpolation makes too soft.", "The dispersion's lines are in the reciprocal axes of the conventional cell, and run from Γ up to the wave that doubles the primitive cell. A point with * is interpolated, which is least sure for the lowest branches, and can make a real mode imaginary. At ζ = 0 the longitudinal modes have their shift for that direction. Here the interpolation may well make the lowest modes too soft."]}, "run_times": {"this_property": ["r²SCAN single point, 206 runs: from 16 s (24 atoms, 192 k-points) to 6.1 min (192 atoms, 24 k-points) on 16 vCPUs, summing to 5.2 h.", "r²SCAN DFPT permittivity and Born charges with their ground state (24 atoms, 120 k-points, further k-points of its own for the field's response): 37 s on 16 vCPUs (AMD EPYC).", "phonopy, phonon spectrum and thermal properties from given force constants (24 atoms): 7 s on 4 vCPUs (AMD EPYC).", "phonopy, phonon density of states from given force constants (24 atoms): 4 s on 4 vCPUs (AMD EPYC).", "phonopy, phonon dispersion from given force constants (24 atoms): 2 s on 4 vCPUs (AMD EPYC).", "Together these used 83 vCPU-hours."]}}